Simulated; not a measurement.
{"material": "Fe(110) on YVO₄(100) (zircon structure)", "family": "metal films on oxides and halides", "design": {"metal": "Fe(110)", "substrate": "YVO4(100)"}, "interface": "Fe(110) on YVO₄(100) (zircon structure)", "metal_structure": "bcc", "model": "A clean film on a clean face, at 0 K. It is strained to a common cell with at least six of its atoms to a layer, and never to a smaller one or a multiple of that, even where the two lattices match, so it usually meets the face at many different sites. The work of adhesion is the work to part them, or twice the metal's surface energy if that is less. The contact angle follows from it by the Young–Dupré equation.", "method": "r²SCAN+rVV10 with PAW at 450 eV, in the DFT code. The learned potential PET-MAD searched for the face's reconstruction and the film's placing, and DFT relaxed the lowest that it found, with the ceramic's lower half held and the film's outer layers rigid. There is no dipole correction. Each material's crystal and surface energy, and an insulator's band edges, were calculated once beforehand, and aren't among this design's timed runs.", "check_against_measurements": {"summary": "The work of adhesion was compared with published wetting, mostly read at second hand (Harding 1970, Ogino 1973, Li 1992, Gladkikh 2015, and others). Nearly all is of liquid drops, whose works were divided by 0.78, the median ratio of the liquids' measured tensions to the calculated surface energies. On 46 pairs, changes were 0.73 J/m² off, against 0.84 for predicting none, but changes of substrate alone were no better than predicting none, and Fe, Co and Ni on silica came out about 1 J/m² too low. So the least change is supported only for a change of metal. A single contact angle, fitted to all pairs, does better, at 0.60. Pairs that reacted in the laboratory were left out, though some are allowed here, such as Ti on MgO. The angle was not scored, and the height and the barrier are unchecked. Three pairs that were found later, on Y₂O₃ and BaTiO₃, were missed by 0.4 to 0.6 J/m², and leave those figures nearly as they are. Only 16 of the listed crystals were compared, so the rest are unchecked, as are films of Sb, Bi and compounds.", "properties": {"work of adhesion": {"bar": "missed, with an error in a change of 0.73 J/m² where at most 0.45 was allowed, and 73% of signs right where 80% were needed", "least_change_taken_as_resolved": "0.8 J/m²"}}, "failed": {"a work of adhesion's change between two substrates": "an error in a change of 0.68 J/m², against a bar of 0.45 and 0.60 for predicting no change"}}, "warnings": ["A barrier below about 1 eV may be no barrier at all, since r²SCAN's Fermi level stops near its own conduction edge, which lies up to 0.8 eV below HSE06's.", "PET-MAD has no spin and distorts iron films, so this placing is little better than random. A defect left in the film can lower the work by about 0.25 J/m².", "The pair was screened for reactions by a potential with no spin, which can miss this metal's.", "There is no Hubbard U, and no spin unless the metal is a magnet, so electrons that pass to the oxide's cations are poorly described."], "work_of_adhesion_J_per_m2": 1.35, "work_to_part_J_per_m2": 1.35, "work_to_part_before_sides_relax_J_per_m2": 2.29, "work_to_part_by_PET_MAD_J_per_m2": 1.35, "given_back_as_sides_relax_J_per_m2": {"film": 0.1, "ceramic": 0.83}, "contact_angle_degrees": 122, "metal_surface_energy_J_per_m2": 2.84, "ceramic_surface_energy_mean_of_both_faces_J_per_m2": 0.79, "first_layer_above_highest_ceramic_atom_angstrom": 1.36, "first_layer_to_nearest_ceramic_atom": {"Fe–O": {"least_angstrom": 1.87, "mean_angstrom": 2.26, "film_atoms": 15, "film_atoms_near_the_least": 11, "near_means_within_angstrom": 0.35}, "Fe–Y": {"least_angstrom": 3.04, "mean_angstrom": 3.53, "film_atoms": 15, "film_atoms_near_the_least": 8, "near_means_within_angstrom": 0.35}, "Fe–V": {"least_angstrom": 2.77, "mean_angstrom": 3.33, "film_atoms": 15, "film_atoms_near_the_least": 7, "near_means_within_angstrom": 0.35}}, "in_the_top_angstrom_of_a_cell_of_the_bare_face": "2 O", "area_angstrom2": 89.1, "film_principal_strains": [0.016, 0.0148], "angle_as_laid_between_film_shortest_in_plane_bond_and_face_shortest_repeat_degrees": 0.0, "k_mesh": [4, 2, 1], "electron_barrier_with_HSE06_edges_eV": 0.42, "ceramic_HSE06_gap_on_its_mesh_eV": 4.5, "barrier_range_over_the_middle_atoms_eV": 0.23, "barrier_definition": "The bulk's HSE06 conduction edge, lined up on the electrostatic potential at the slab's middle atoms, less the slab's r²SCAN+rVV10 Fermi level. The range is the span of those atoms' line-ups. That span is between single sites of a thin, relaxed slab, and isn't the mean's error. In 173 test designs the innermost atoms alone moved the mean by at most about 0.25 eV.", "bulk_HSE06_and_r2SCAN_edges_seconds_on_16_CPUs": 278, "crystals": ["YVO₄ is indexed in I41/amd, with a = 7.105 Å, c = 6.272 Å, as DFT relaxed it. It started from the Crystallography Open Database's entry 9009764, which PET-MAD relaxed first."], "structure_relaxed_by_PET_MAD": {"cell_angstrom": [[0.0, 7.105, 0.0], [-12.544, 0.0, 0.0], [0.0, 0.0, 27.761]], "elements": ["O", "O", "O", "O", "Y", "Y", "Y", "Y", "V", "V", "O", "O", "V", "V", "O", "O", "O", "O", "O", "O", "O", "O", "O", "O", "O", "O", "O", "O", "Y", "Y", "Y", "Y", "V", "V", "V", "V", "O", "O", "O", "O", "O", "O", "O", "O", "O", "O", "O", "O", "O", "O", "O", "O", "Y", "Y", "Y", "Y", "V", "V", "V", "V", "O", "O", "O", "O", "O", "O", "O", "O", "O", "O", "O", "O", "Fe", "Fe", "Fe", "Fe", "Fe", "Fe", "Fe", "Fe", "Fe", "Fe", "Fe", "Fe", "Fe", "Fe", "Fe", "Fe", "Fe", "Fe", "Fe", "Fe", "Fe", "Fe", "Fe", "Fe", "Fe", "Fe", "Fe", "Fe", "Fe", "Fe", "Fe", "Fe", "Fe", "Fe", "Fe", "Fe", "Fe", "Fe", "Fe", "Fe", "Fe", "Fe", "Fe", "Fe", "Fe", "Fe", "Fe", "Fe", "Fe", "Fe", "Fe", "Fe", "Fe", "Fe", "Fe", "Fe", "Fe", "Fe", "Fe", "Fe"], "positions_angstrom": [[-1.967, 0.005, 5.5], [-8.239, 0.005, 5.5], [-2.737, 3.553, 5.5], [-9.009, 3.553, 5.5], [-4.665, 3.552, 6.821], [-10.937, 3.552, 6.821], [-6.311, 0.001, 6.82], [-0.039, 0.001, 6.82], [-3.121, 0.001, 6.69], [-9.393, 0.001, 6.69], [-4.264, 5.805, 6.63], [-10.536, 5.805, 6.63], [-1.582, 3.554, 6.689], [-7.854, 3.554, 6.689], [-4.265, 1.301, 6.636], [-10.537, 1.301, 6.636], [-0.437, 2.254, 6.631], [-6.709, 2.254, 6.631], [-0.438, 4.854, 6.63], [-6.71, 4.854, 6.63], [-2.064, 7.101, 8.069], [-8.335, 7.101, 8.069], [-2.638, 3.553, 8.068], [-8.91, 3.553, 8.068], [-5.8, 7.104, 9.008], [-12.072, 7.104, 9.008], [-5.176, 3.552, 9.008], [-11.448, 3.552, 9.008], [-1.568, 0.0, 10.316], [-7.84, 0.0, 10.316], [-3.136, 3.552, 10.316], [-9.408, 3.552, 10.316], [-6.272, 3.552, 10.316], [0.0, 3.552, 10.316], [-4.704, 0.0, 10.316], [-10.976, 0.0, 10.316], [-1.09, 4.863, 10.316], [-7.362, 4.863, 10.316], [-3.614, 5.794, 10.316], [-9.886, 5.794, 10.316], [-1.09, 2.241, 10.316], [-7.362, 2.241, 10.316], [-3.614, 1.311, 10.316], [-9.886, 1.311, 10.316], [-5.144, 3.588, 11.613], [-11.415, 3.524, 11.612], [-5.792, 0.01, 11.644], [-12.092, -0.017, 11.625], [-2.655, 3.448, 12.843], [-8.905, 3.667, 12.868], [-2.036, 7.213, 12.644], [-8.283, 6.996, 12.514], [-4.778, 3.561, 13.766], [-11.032, 3.553, 13.772], [-6.303, 7.102, 13.857], [-0.013, 7.107, 13.839], [-3.166, 7.108, 13.928], [-9.463, 7.122, 13.739], [-1.596, 3.649, 14.221], [-7.865, 3.453, 14.261], [-4.242, 1.324, 13.975], [-10.599, 1.292, 13.62], [-0.497, 2.253, 14.406], [-6.723, 2.259, 13.805], [-4.273, 5.833, 13.717], [-10.527, 5.797, 13.89], [-0.463, 4.85, 13.779], [-6.764, 4.864, 14.397], [-1.984, -0.149, 15.265], [-8.362, 0.208, 15.042], [-3.162, 3.946, 15.342], [-9.421, 3.102, 15.339], [-15.64, 7.078, 16.861], [-14.428, 4.52, 16.625], [-13.107, 9.514, 16.404], [-18.142, 7.07, 16.947], [-16.955, 4.678, 16.659], [-15.794, 9.59, 16.596], [-20.681, 7.094, 16.845], [-19.377, 4.691, 16.405], [-18.318, 9.573, 16.7], [-23.232, 6.998, 16.878], [-22.079, 4.595, 16.625], [-20.699, 9.636, 16.67], [-13.171, 6.977, 16.811], [-24.544, 4.7, 16.685], [-23.261, 9.611, 16.703], [-14.496, 8.608, 18.261], [-14.304, 5.976, 18.487], [-13.217, 3.726, 18.424], [-16.977, 8.507, 18.302], [-16.807, 6.03, 18.492], [-15.73, 3.79, 18.479], [-19.549, 8.506, 18.36], [-19.369, 6.006, 18.441], [-18.254, 3.892, 18.404], [-22.059, 8.435, 18.372], [-21.847, 6.021, 18.457], [-20.674, 3.907, 18.411], [-24.595, 8.532, 18.272], [-24.36, 6.069, 18.499], [-23.27, 3.86, 18.467], [-15.289, 6.948, 20.242], [-14.453, 4.58, 20.242], [-13.616, 9.316, 20.242], [-17.798, 6.948, 20.242], [-16.962, 4.58, 20.242], [-16.125, 9.316, 20.242], [-20.306, 6.948, 20.242], [-19.47, 4.58, 20.242], [-18.634, 9.316, 20.242], [-22.815, 6.948, 20.242], [-21.979, 4.58, 20.242], [-21.143, 9.316, 20.242], [-12.78, 6.948, 20.242], [-24.488, 4.58, 20.242], [-23.651, 9.316, 20.242], [-14.453, 8.132, 22.261], [-13.616, 5.764, 22.261], [-12.78, 3.395, 22.261], [-16.962, 8.132, 22.261], [-16.125, 5.764, 22.261], [-15.289, 3.395, 22.261], [-19.47, 8.132, 22.261], [-18.634, 5.764, 22.261], [-17.798, 3.395, 22.261], [-21.979, 8.132, 22.261], [-21.143, 5.764, 22.261], [-20.306, 3.395, 22.261], [-24.488, 8.132, 22.261], [-23.651, 5.764, 22.261], [-22.815, 3.395, 22.261]]}, "structure_relaxed_by_DFT": {"cell_angstrom": [[0.0, 7.105, 0.0], [-12.544, 0.0, 0.0], [0.0, 0.0, 27.761]], "elements": ["O", "O", "O", "O", "Y", "Y", "Y", "Y", "V", "V", "O", "O", "V", "V", "O", "O", "O", "O", "O", "O", "O", "O", "O", "O", "O", "O", "O", "O", "Y", "Y", "Y", "Y", "V", "V", "V", "V", "O", "O", "O", "O", "O", "O", "O", "O", "O", "O", "O", "O", "O", "O", "O", "O", "Y", "Y", "Y", "Y", "V", "V", "V", "V", "O", "O", "O", "O", "O", "O", "O", "O", "O", "O", "O", "O", "Fe", "Fe", "Fe", "Fe", "Fe", "Fe", "Fe", "Fe", "Fe", "Fe", "Fe", "Fe", "Fe", "Fe", "Fe", "Fe", "Fe", "Fe", "Fe", "Fe", "Fe", "Fe", "Fe", "Fe", "Fe", "Fe", "Fe", "Fe", "Fe", "Fe", "Fe", "Fe", "Fe", "Fe", "Fe", "Fe", "Fe", "Fe", "Fe", "Fe", "Fe", "Fe", "Fe", "Fe", "Fe", "Fe", "Fe", "Fe", "Fe", "Fe", "Fe", "Fe", "Fe", "Fe", "Fe", "Fe", "Fe", "Fe", "Fe", "Fe"], "positions_angstrom": [[-1.967, 0.005, 5.5], [-8.239, 0.005, 5.5], [-2.737, 3.553, 5.5], [-9.009, 3.553, 5.5], [-4.665, 3.552, 6.821], [-10.937, 3.552, 6.821], [-6.311, 0.001, 6.82], [-0.039, 0.001, 6.82], [-3.121, 0.001, 6.69], [-9.393, 0.001, 6.69], [-4.264, 5.805, 6.63], [-10.536, 5.805, 6.63], [-1.582, 3.554, 6.689], [-7.854, 3.554, 6.689], [-4.265, 1.301, 6.636], [-10.537, 1.301, 6.636], [-0.437, 2.254, 6.631], [-6.709, 2.254, 6.631], [-0.438, 4.854, 6.63], [-6.71, 4.854, 6.63], [-2.064, 7.101, 8.069], [-8.335, 7.101, 8.069], [-2.638, 3.553, 8.068], [-8.91, 3.553, 8.068], [-5.8, 7.104, 9.008], [-12.072, 7.104, 9.008], [-5.176, 3.552, 9.008], [-11.448, 3.552, 9.008], [-1.568, 0.0, 10.316], [-7.84, 0.0, 10.316], [-3.136, 3.552, 10.316], [-9.408, 3.552, 10.316], [-6.272, 3.552, 10.316], [0.0, 3.552, 10.316], [-4.704, 0.0, 10.316], [-10.976, 0.0, 10.316], [-1.09, 4.863, 10.316], [-7.362, 4.863, 10.316], [-3.614, 5.794, 10.316], [-9.886, 5.794, 10.316], [-1.09, 2.241, 10.316], [-7.362, 2.241, 10.316], [-3.614, 1.311, 10.316], [-9.886, 1.311, 10.316], [-5.188, 3.595, 11.618], [-11.412, 3.501, 11.58], [-5.779, 0.002, 11.631], [-12.107, -0.022, 11.579], [-2.726, 3.496, 12.656], [-8.936, 3.623, 12.743], [-2.015, 7.21, 12.676], [-8.209, 7.081, 12.557], [-4.736, 3.567, 13.781], [-11.017, 3.584, 13.734], [-6.263, 7.153, 13.836], [-0.007, 7.087, 13.75], [-3.129, 7.101, 14.044], [-9.474, 7.196, 13.717], [-1.61, 3.656, 14.008], [-7.9, 3.505, 14.178], [-4.193, 1.348, 13.952], [-10.636, 1.334, 13.55], [-0.55, 2.248, 14.412], [-6.679, 2.27, 13.908], [-4.279, 5.848, 13.851], [-10.479, 5.821, 13.807], [-0.393, 4.826, 13.617], [-6.754, 4.893, 14.414], [-1.666, -0.371, 15.247], [-8.564, 0.263, 15.202], [-2.984, 3.859, 15.323], [-9.453, 3.223, 15.338], [-15.181, 7.187, 16.773], [-14.199, 4.776, 16.668], [-13.22, 9.512, 16.436], [-17.602, 7.145, 16.8], [-16.763, 4.795, 16.696], [-15.962, 9.507, 16.674], [-20.037, 7.085, 16.788], [-19.212, 4.776, 16.437], [-18.443, 9.464, 16.706], [-22.648, 6.998, 16.671], [-21.732, 4.644, 16.732], [-20.855, 9.423, 16.705], [-12.603, 7.07, 16.789], [-24.289, 4.752, 16.814], [-23.383, 9.417, 16.731], [-14.22, 8.328, 18.66], [-13.417, 5.91, 18.716], [-12.568, 3.524, 18.672], [-16.727, 8.317, 18.695], [-15.923, 5.92, 18.711], [-15.059, 3.562, 18.669], [-19.238, 8.294, 18.711], [-18.434, 5.898, 18.669], [-17.583, 3.566, 18.67], [-21.752, 8.26, 18.683], [-20.924, 5.888, 18.69], [-20.066, 3.559, 18.656], [-24.26, 8.286, 18.684], [-23.428, 5.921, 18.71], [-22.587, 3.542, 18.713], [-15.069, 7.104, 20.685], [-14.233, 4.735, 20.685], [-13.397, 9.472, 20.685], [-17.578, 7.104, 20.685], [-16.742, 4.735, 20.685], [-15.906, 9.472, 20.685], [-20.087, 7.104, 20.685], [-19.251, 4.735, 20.685], [-18.414, 9.472, 20.685], [-22.596, 7.104, 20.685], [-21.759, 4.735, 20.685], [-20.923, 9.472, 20.685], [-12.561, 7.104, 20.685], [-24.268, 4.735, 20.685], [-23.432, 9.472, 20.685], [-14.233, 8.288, 22.704], [-13.397, 5.919, 22.704], [-12.561, 3.551, 22.704], [-16.742, 8.288, 22.704], [-15.906, 5.919, 22.704], [-15.069, 3.551, 22.704], [-19.251, 8.288, 22.704], [-18.414, 5.919, 22.704], [-17.578, 3.551, 22.704], [-21.759, 8.288, 22.704], [-20.923, 5.919, 22.704], [-20.087, 3.551, 22.704], [-24.268, 8.288, 22.704], [-23.432, 5.919, 22.704], [-22.596, 3.551, 22.704]]}, "notes_on_the_results": {"warnings": ["The ceramic's top, from which the height is taken, is at its highest O, and 0.21 Å above the bare face's. Of the atoms in its outer 1 Å, 5 of 6 O have risen by 0.12 to 0.43 Å and 1 of 1 V has risen by 0.25 Å. The rest have kept their heights within 0.1 Å."]}, "run_times": ["search of a film's placings with PET-MAD (132 atoms): 185 s on 16 vCPUs (AMD EPYC).", "r²SCAN+rVV10 relaxation of a slab (132 atoms): 1,886 s on 60 vCPUs (AMD EPYC).", "r²SCAN+rVV10 relaxation of a slab, 4 runs (60 to 72 atoms): 27 to 444 s each on 16 vCPUs (AMD EPYC).", "r²SCAN+rVV10 levels of a slab (132 atoms): 127 s on 60 vCPUs (AMD EPYC)."]}